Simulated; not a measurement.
{"material": "amorphous Ta₉₃Pb₇ oxide", "family": "optical oxide films and glasses", "design": {"base": "Ta", "second": "Pb", "second_percent": 7, "third": null, "third_percent": 0, "fourth": null, "fourth_percent": 0}, "nominal_atomic_percent": {"O": 70.54, "Pb": 2.06, "Ta": 27.39}, "method": "One cell of this glass, which learned potentials quenched from the melt and DFT then relaxed. One cell's values scatter about the glass's. Springs kept the hot anions from pairing. So fast a quench leaves more disorder than a real glass has, and the composition may really crystallise or unmix. VASP then calculated the cells in r²SCAN+rVV10 at one k-point, without spin. A cell counts as relaxed if no force is over 0.15 eV/Å. A learned potential proposes how the ions follow a strain or a field, and directions in which it slides are pinned. That can leave one cell's modulus a fifth too high. The moduli are Voigt's averages, an upper bound. Neighbours are counted within 1.32 times the cation's usual distance to its three nearest anions, and their means are over the cations. The mean bond length averages each kind of bond's median. The formation energy is from the elements' crystals and molecules, whose runs had their own cutoff and k-meshes, with no correction. The electrons' responses are plain r²SCAN's. The spectrum is of independent electrons on a finer mesh, with the empty bands raised by HSE06's shift. Tauc's line is fitted where α is 30,000 to 200,000 per cm, and no gap is given where it ends well below the cells' lowest transitions. The index is at 633 nm, from ε∞ in a finite field, with that spectrum's dispersion.", "check_against_measurements": {"summary": "Against measurements on dense films and bulk glasses of oxides and oxynitrides, this method's mean error, and its root-mean-square error in a change, were: density 1% low and 5% (45 cases); Young's modulus 18% low and 21% (29 cases); index 1% high and 3% (34 cases); dielectric constant κ 3% low and 37% (76 cases); Tauc gap 13% low and 23% (31 cases, and 1 with no value). Over amorphous materials of all sorts, they were 1% high and 2% for 50 bond lengths, and 1% high and 13% for 53 coordination numbers. No formation energy or thermal conductivity was compared.", "properties": {"density": {"bar": "met", "least_change_taken_as_resolved": "12%"}, "Young's modulus": {"bar": "missed, with an error in a change of 21% (23% among films), against a bar of 11% and 64% for predicting no change", "least_change_taken_as_resolved": "26%"}, "refractive index": {"bar": "missed, with an error in a change of 4.1% among films, against a bar of 3.5% and 19% for predicting no change", "least_change_taken_as_resolved": "7%"}, "dielectric constant κ": {"bar": "missed, with an error in a change of 37% (45% among films), against a bar of 15% and 90% for predicting no change", "least_change_taken_as_resolved": "57%"}, "Tauc gap": {"bar": "missed, with an error in a change of 23%, against a bar of 9% and 39% for predicting no change", "least_change_taken_as_resolved": "26%"}, "mean bond length": {"bar": "missed, with an error in a change of 2.7% among films, against a bar of 2% and 22% for predicting no change", "least_change_taken_as_resolved": "4%"}, "mean coordination number": {"bar": "missed, with an error in a change of 13% (15% among films), against a bar of 10% and 69% for predicting no change", "least_change_taken_as_resolved": "17%"}}}, "atoms_in_the_cell": {"O": 72, "Pb": 2, "Ta": 28}, "density_g_per_cm3": 7.418, "youngs_modulus_gpa": 89.48, "mean_coordination": 5.6, "mean_bond_length_angstrom": 2.01, "formation_energy_ev_per_atom": -2.972, "static_dielectric_constant": 20.112, "refractive_index": 2.095, "tauc_gap_ev": 4.684, "bulk_modulus_gpa": 73.193, "shear_modulus_gpa": 34.515, "electronic_dielectric_constant": 4.204, "hse06_gap_between_levels_at_gamma_ev": 4.663, "failures": [], "structure_from_the_learned_potential": {"cubic_cell_side_angstrom": 11.515, "positions_angstrom": {"O": [[0.799, 3.255, 10.198], [4.388, 11.063, 6.35], [1.056, 10.526, 10.419], [2.566, 2.131, 3.445], [9.562, 2.242, 5.077], [1.916, 10.395, 6.799], [5.657, 9.181, 4.927], [2.289, 1.935, 0.645], [3.632, 4.386, 2.294], [4.762, 5.45, 7.79], [9.457, 11.311, 3.141], [9.867, 10.203, 11.104], [7.069, 4.767, 10.128], [2.67, 8.801, 3.902], [11.47, 1.197, 8.662], [5.907, 3.843, 5.881], [1.002, 3.945, 1.834], [7.841, 6.36, 3.487], [2.48, 8.253, 9.504], [2.953, 1.536, 9.338], [6.204, 4.342, 3.129], [4.323, 3.548, 11.118], [8.469, 0.76, 0.87], [11.082, 8.438, 5.949], [4.969, 8.744, 2.114], [0.525, 10.348, 4.359], [4.523, 9.033, 10.992], [3.353, 10.57, 8.854], [7.798, 6.21, 7.842], [5.574, 5.757, 0.623], [1.716, 11.165, 2.289], [11.212, 9.97, 8.155], [10.001, 11.268, 5.93], [2.062, 8.936, 1.053], [9.648, 4.465, 9.533], [2.559, 3.979, 8.068], [8.567, 4.645, 5.517], [8.79, 7.304, 10.438], [4.208, 11.32, 3.345], [4.599, 8.485, 7.389], [4.844, 1.89, 1.608], [1.99, 7.6, 6.633], [11.132, 5.787, 5.732], [6.951, 3.034, 0.862], [11.452, 7.776, 10.667], [10.988, 0.953, 11.187], [10.957, 9.734, 1.662], [8.289, 5.278, 0.724], [6.25, 11.004, 1.626], [7.063, 8.748, 7.289], [9.032, 11.381, 9.0], [10.048, 7.238, 1.631], [10.082, 3.417, 0.453], [7.336, 11.221, 5.523], [3.245, 3.95, 5.214], [0.276, 7.798, 3.511], [6.102, 6.502, 5.679], [7.133, 8.012, 0.71], [11.196, 3.584, 7.158], [5.91, 7.141, 9.574], [0.551, 3.458, 4.519], [5.67, 1.105, 10.54], [11.234, 1.444, 1.983], [7.059, 10.306, 10.672], [1.793, 1.578, 6.97], [8.061, 2.098, 9.907], [1.896, 5.839, 4.146], [6.374, 11.423, 8.069], [7.398, 1.493, 3.451], [3.541, 11.344, 0.246], [10.064, 4.609, 3.372], [4.42, 2.034, 7.284]], "Pb": [[9.952, 6.396, 8.464], [3.472, 5.381, 9.752]], "Ta": [[8.807, 0.581, 4.665], [7.31, 0.32, 9.608], [0.306, 2.712, 0.536], [6.98, 6.46, 10.938], [0.949, 2.804, 8.293], [10.879, 11.182, 9.555], [9.12, 5.792, 2.327], [5.978, 9.459, 0.516], [6.825, 1.296, 1.731], [4.194, 3.824, 6.749], [10.206, 0.047, 1.267], [3.229, 0.511, 7.544], [10.447, 3.94, 5.294], [1.01, 9.389, 2.772], [2.855, 8.895, 7.802], [4.368, 9.498, 3.644], [2.081, 4.045, 3.473], [0.84, 7.035, 5.168], [5.27, 4.1, 1.45], [3.051, 0.892, 2.2], [6.207, 6.995, 7.577], [10.05, 8.308, 0.021], [2.633, 9.708, 10.977], [8.561, 3.689, 10.749], [6.129, 10.206, 6.537], [6.902, 5.057, 4.804], [11.514, 10.182, 6.207], [3.924, 1.669, 10.909]]}}, "structure_relaxed_by_dft": {"cubic_cell_side_angstrom": 11.408, "positions_angstrom": {"O": [[0.757, 3.293, 10.179], [4.122, 10.61, 6.355], [0.998, 10.549, 10.39], [2.599, 2.106, 3.412], [9.543, 2.117, 5.174], [1.745, 10.386, 6.833], [5.624, 8.99, 4.833], [2.139, 1.897, 0.66], [3.509, 4.394, 2.189], [4.886, 5.393, 7.621], [9.267, 11.19, 3.102], [9.726, 10.159, 11.037], [6.961, 4.753, 9.937], [2.55, 8.651, 3.92], [0.041, 1.175, 8.562], [6.01, 3.735, 5.769], [0.934, 3.939, 1.891], [8.082, 5.89, 3.219], [2.469, 8.252, 9.31], [2.778, 1.617, 9.21], [6.026, 4.314, 3.052], [4.187, 3.561, 10.966], [8.333, 0.843, 0.887], [10.93, 8.252, 5.999], [4.818, 8.679, 2.087], [0.393, 10.178, 4.373], [4.454, 8.952, 10.864], [3.301, 10.569, 8.851], [7.929, 6.13, 7.735], [5.418, 5.819, 0.526], [1.63, 11.027, 2.336], [10.958, 9.805, 8.175], [9.703, 10.986, 5.919], [1.982, 8.837, 1.034], [9.617, 4.427, 9.55], [2.638, 3.99, 7.96], [8.597, 4.565, 5.495], [8.742, 7.289, 10.333], [4.159, 11.208, 3.391], [4.744, 8.383, 7.356], [4.724, 1.898, 1.534], [2.101, 7.625, 6.546], [11.171, 5.673, 5.792], [6.817, 3.043, 0.804], [11.408, 7.84, 10.484], [10.687, 1.108, 11.074], [10.746, 9.559, 1.676], [8.093, 5.282, 0.616], [6.159, 10.956, 1.678], [7.193, 8.655, 7.12], [8.891, 11.353, 8.875], [10.206, 6.858, 1.419], [9.892, 3.655, 0.759], [7.083, 11.166, 5.407], [3.383, 3.97, 5.103], [0.164, 7.646, 3.507], [6.247, 6.435, 5.512], [7.074, 8.022, 0.716], [11.101, 3.6, 7.257], [5.95, 7.12, 9.397], [0.716, 3.339, 4.681], [5.471, 1.137, 10.296], [11.104, 1.415, 1.993], [6.946, 10.305, 10.608], [1.785, 1.665, 6.832], [7.879, 2.12, 9.791], [1.93, 5.81, 4.107], [6.203, 11.255, 7.946], [7.334, 1.644, 3.471], [3.482, 11.247, 0.285], [10.205, 4.389, 3.47], [4.448, 1.917, 7.139]], "Pb": [[10.069, 6.325, 8.397], [3.562, 5.516, 9.572]], "Ta": [[8.64, 0.564, 4.656], [7.156, 0.356, 9.465], [0.27, 2.712, 0.593], [6.949, 6.462, 10.85], [1.039, 2.831, 8.289], [10.722, 11.142, 9.481], [9.412, 5.305, 2.054], [5.863, 9.42, 0.546], [6.708, 1.361, 1.77], [4.32, 3.764, 6.629], [10.026, 0.041, 1.271], [3.14, 0.55, 7.454], [10.426, 3.833, 5.35], [0.918, 9.243, 2.792], [2.973, 8.95, 7.636], [4.258, 9.372, 3.665], [2.074, 4.003, 3.505], [0.878, 6.984, 5.154], [5.142, 4.152, 1.37], [3.006, 0.819, 2.197], [6.338, 6.897, 7.448], [10.018, 8.228, 0.043], [2.555, 9.611, 10.838], [8.39, 3.706, 10.657], [6.048, 9.993, 6.479], [6.985, 4.983, 4.631], [11.28, 10.022, 6.246], [3.784, 1.702, 10.796]]}}, "run_times": ["melt and quench on the learned potential PET-MAD-S 1.6 (with VASP's single points, to correct its pressure), 6 runs (102 atoms): 3,598 to 12,941 s each on 4 vCPUs (AMD EPYC, Intel Xeon).", "r²SCAN+rVV10 relaxation in VASP, 6 runs (102 atoms): 1,258 to 2,185 s each on 16 vCPUs (AMD EPYC).", "r²SCAN response to a field in VASP, 4 runs (102 atoms): 3,271 to 7,019 s each on 16 vCPUs (AMD EPYC).", "r²SCAN+rVV10 force constants in VASP, 4 runs (102 atoms): 720 to 1,387 s each on 16 vCPUs (AMD EPYC, Intel Xeon).", "r²SCAN+rVV10 elastic constants in VASP, 6 runs (102 atoms): 1,042 to 2,281 s each on 16 vCPUs (AMD EPYC, Intel Xeon).", "HSE06 levels in VASP, 4 runs (102 atoms): 291 to 433 s each on 16 vCPUs (AMD EPYC, Intel Xeon).", "r²SCAN optical spectrum in VASP, 4 runs (102 atoms): 731 to 961 s each on 16 vCPUs (AMD EPYC, Intel Xeon)."]}